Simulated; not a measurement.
{"title": "A matched pair for the selective deposition of Mo: MoCl₅, with imidazole as the inhibitor, on W(110) and on Si₃N₄", "precursor": "MoCl₅ [molybdenum pentachloride]", "inhibitor": "imidazole", "series": ["Selective deposition: MoCl₅ [molybdenum pentachloride], after each inhibitor, on two surfaces. The first is bare W(110), and the second is amorphous Si₃N₄ with 4.3 NH₂ and 4.3 NH per nm²"], "method": "Plane-wave PAW DFT, on periodic slabs. Learned potentials quenched any glass and proposed the poses and paths, and r²SCAN+rVV10 refined the lowest, so it gives the structures, bond lengths and charges. The other functionals' energies are single points on those structures, with hybrids only where the slab has a gap. A lower pose or path may exist, and only a few sorts of first reaction were searched. On a layer those were up to three sorts at what is left of the surface, and one attack on the inhibitor.", "known_errors": "Such calculations failed our test of whether they predict a measured selectivity. A kinetic rule, which we fixed beforehand, turned their energies into a call of growth on one surface, on the other, or with no selectivity. It was right for 22 of 50 published cases (44%), where always saying “no selectivity” is right for 25. Of the 25 selective cases it got 6 and had 3 backwards, and it called 9 of the other 25 selective. Where all the functionals agreed it was right for 19 of 38. On 24 further cases it got 11, as does that same guess. This tests the slabs, the energies and that rule together, and says nothing of any one energy's accuracy. The simpler comparisons of rates that are given here weren't tested themselves, and neither they nor the methods' agreement should be read as a forecast of whether or where a film grows. Each surface is one small, ideal patch, which is taken to stay as it is. A rate is that of the most reactive site that was found, however scarce, so a face with few such sites can seem as reactive as one with many. Steps, grain boundaries, dirt, later reactions, the precursor's decomposition in the gas and the growth of nuclei are left out, so a ratio of first steps' rates isn't a film's selectivity. This method's transition states missed our check against measurements: r²SCAN+rVV10 put 18 of 19, mostly of small molecules on silicon and metals, lower against the gas than experiments do, and was off by 0.38 eV on average (76% of their mean size, or 3.7 decades in a rate at 250 °C), and rev-vdW-DF2 by 0.30 eV (59%). A second check judged r²SCAN+rVV10's mean errors by pass marks that we fixed beforehand. Its measurements are mostly of small molecules, and its desorptions mostly of weakly bound ones, near 200 K. The 55 free-energy barriers to desorption from metals were 22% off, mostly too high, which passes, but is no better than guessing one value for all (rev-vdW-DF2 was 30% off, mostly too low, and misses). Without Au and Ag r²SCAN+rVV10's error is 32%, which would miss. The 31 on bare oxides and graphite were 18% off, which passes (rev-vdW-DF2 was 29% off, and misses). The 20 prefactors of desorption were 1.5 decades off, mostly too high, which only just passes, but is no better than guessing one value for all. The 16 free-energy barriers to a first reaction on metals were 26% off, mostly too low, which misses (rev-vdW-DF2 was 26% off, mostly too low, and misses). The 14 free-energy barriers to a layer's decomposition on metals were 51% off, mostly too high, which misses, and is no better than guessing one value for all (rev-vdW-DF2 was 50% off, and misses). The worst was four times too high, in a perfect layer that left its fragments no free site, and 3 more layers gave no value. The 10 chances that a precursor reacts at a collision were 4.2 decades off, too high in 8, which misses, and is no better than guessing one value for all (rev-vdW-DF2 was 4.0 decades off, too high in 8, and misses). About half of those references are our estimates from the dose that saturates a face, whereas the calculation is for its best site. The 12 chances that H₂ or CH₄ reacts at a collision with a metal were 1.6 decades off, too high in 12, which passes (rev-vdW-DF2 was 1.0 decades off, too high in 10, and passes). The 43 full layers' densities were 27% off, which misses. On metals the outcome was right for 42 of 43 molecules that react on heating, and 18 of 27 that leave whole, which misses. Another 5 of its slowest cases hadn't ended. No rate was checked for a precursor of Mo, Ru or Hf, on a native oxide, or for any precursor on a layer. The Si₃N₄ slab isn't in its lowest form. The values here count from the slab as it was prepared, unless they say otherwise.", "definitions": "Energies are electronic ones, in eV, with no zero-point term. A binding energy, a top and a reaction energy count from the surface and the molecule apart, and are negative where they lie lower. A reaction's top is its highest saddle, or what stands in for one, and its products may lie higher still. Its barrier is that top above the whole molecule's bound state, as it's given. No barrier was searched between that state and the gas or a path's start, so the desorption barrier is taken as the binding's size. A reaction's values are those of the site where its path was followed, and its product may lie lower at another. A table of the fastest reaction's rates takes each method's own fastest at each temperature. But on a layer each reaction's way in from the gas was followed too, and gives the top where it's the harder step. A star marks what is bound to the surface, and ·H a molecule or ligand that has taken up a hydrogen.", "rates": {"about": "Rates are by transition-state theory, from each named method's energies on r²SCAN+rVV10's structures, with a value for each temperature. The spread is the range of the methods' logarithms. rev-vdW-DF2 and optB88-vdW are close kin, so their agreement shows little. Gases are ideal, with their translation, rigid rotation, symmetry number and spin. Calculated vibrations are r²SCAN+rVV10's harmonic ones, of the whole molecule and of the surface's light atoms that it engages. A small imaginary one counts as real, and any under 50 cm⁻¹ is raised to that. Vibrations from the clean face are r²SCAN+rVV10's harmonic ones for the same sort of state without the inhibitor, so they leave out any entropy that crowding takes. Estimated vibrations come from a rule of ours, which turns a gas's rigid motions into soft vibrations and is fitted to calculated ones, so their prefactors are only typical ones. On 919 calculated states, most of them outside that fit, it misses the free energy's thermal part by 12% on average (about 13-fold in a rate at 280 °C), and by far more with bulky ligands, so it's shifted to match a like calculated state where there is one. Every site is taken to cover 0.2 nm², to match the calculated one, to ignore its neighbours and to trap each molecule that strikes it while it's empty. Desorption follows from that by detailed balance. “At once” marks a constant over kT/h, about 10¹³ s⁻¹, where this theory fails and no spread is given. A reaction's rate is how fast an unreacted site is converted for good, if that were its only reaction. A product can fall back until its by-product leaves, or until a further step uses it up, which is assumed to take a second. Only the time that a site spends unreacted is counted, so a rate can exceed that step's. An H atom that splits off an arriving molecule on a metal is assumed not to return. The rate includes the wait for a molecule, so it can't exceed the collisions, and methods that all reach that limit may still differ on the barrier. Tunnelling, other conformers and a weakly bound molecule's free gliding are left out, so the spread isn't the whole error. These are single steps on an ideal face, and not rates of growth.", "celsius": [250, 400, 550], "pressures_Pa": {"inhibitor": 100}}, "surfaces": {"W(110)": {"is": "bare W(110)", "work_function_eV": {"r²SCAN+rVV10": 4.99}}, "Si₃N₄": {"is": "amorphous Si₃N₄ with 4.3 NH₂ and 4.3 NH per nm²", "note": "This is one patch of 1.2 nm² of one glass, whose sites differ from each other and from other patches'. Its top has tetrahedra that share an edge, which may be unusually reactive.", "slab's_band_edges_from_the_vacuum_eV": {"r²SCAN+rVV10": {"highest_filled": -4.53, "lowest_empty": -0.76}, "HSE06-D3(BJ)": {"highest_filled": -5.15, "lowest_empty": -0.75}}}}, "precursor_on_the_clean_surfaces": {"W(110)": {"cell": "1.13 nm², 64 atoms before the gas, 3×3 k-points and 510 eV", "doubts": ["Some of these results are doubtful; see the notes after them."], "whole_molecule": {"held_by": "4 bonds between its Mo and the face's W and 6 bonds between its Cl and the face's W", "shortest_distances_Å": {"its Mo to the face's W": 2.74, "its Cl to the face's W": 2.42}, "its_most_stretched_bond": "Mo–Cl, by 18%", "bader_charge_of_the_bound_molecule_e": -1.73, "binding_energy_eV": {"r²SCAN+rVV10": -6.79, "rev-vdW-DF2": -6.19, "optB88-vdW": -6.05, "spread": "0.74 eV (11%)"}, "vibrations": "calculated", "desorption": {"log10_prefactor_per_second_at_400_C": 18.0, "log10_rate_constant_per_second": {"r²SCAN+rVV10": [-46.1, -31.8, -22.7], "rev-vdW-DF2": [-40.3, -27.3, -19.1], "optB88-vdW": [-39.0, -26.3, -18.2], "spread": [7.1, 5.5, 4.5]}}}, "fastest_reaction_by_r²SCAN+rVV10_at_400_C": {"equation": "MoCl₅ → MoCl₄* + Cl*", "doubts": ["Some of these results are doubtful; see the notes after them."], "sort": "scission of its Mo–Cl bond", "lengths_at_its_top_Å": {"Mo–Cl, parting": 2.69}, "bader_charge_of_the_gas's_atoms_at_its_end_e": -1.92, "vibrations": "calculated", "log10_prefactor_per_second_at_400_C": 12.5, "notes_on_the_results": {"doubts": ["By r²SCAN+rVV10 at 400 °C its product mostly falls back, so its rate rests on the assumed further step, and would be higher if that is quicker, as when its parts move apart on the metal or one of them desorbs."]}}, "notes_on_the_results": {"doubts": ["The search for poses also met a reacted state (MoCl₅ → MoCl₃* + Cl* + Cl*) at about -7.4 eV in r²SCAN+rVV10, below the bound molecule and every product on the surface that is given. No path to it is given, so the molecule may be held more firmly than these values and rates suggest."]}}, "Si₃N₄": {"cell": "1.16 nm², 105 atoms before the gas, 1×1 k-points and 510 eV", "doubts": ["Some of these results are doubtful; see the notes after them."], "whole_molecule": {"held_by": "1 bond between its Mo and the face's N and 2 hydrogen bonds between its Cl and the face's H", "shortest_distances_Å": {"its Mo to the face's N": 1.88, "its Cl to the face's H": 2.08}, "its_most_stretched_bond": "Mo–Cl, by 10%", "bader_charge_of_the_bound_molecule_e": -0.68, "binding_energy_eV": {"r²SCAN+rVV10": -2.49, "rev-vdW-DF2": -2.27, "optB88-vdW": -2.47, "HSE06-D3(BJ)": -2.83, "spread": "0.56 eV (22%)"}, "vibrations": "calculated", "desorption": {"log10_prefactor_per_second_at_400_C": 18.3, "log10_rate_constant_per_second": {"r²SCAN+rVV10": [-4.3, 0.8, 3.9], "rev-vdW-DF2": [-2.2, 2.4, 5.2], "optB88-vdW": [-4.1, 0.9, 4.1], "HSE06-D3(BJ)": [-7.5, -1.8]}}}, "fastest_reaction_by_r²SCAN+rVV10_at_400_C": {"equation": "N–H* + MoCl₅ → N–MoCl₄* + HCl", "sort": "exchange of its Cl with the face's N–H", "lengths_at_its_top_Å": {"N–H, parting": 3.25, "Mo–Cl, parting": 3.53, "Mo–N, forming": 1.92}, "vibrations": "calculated", "log10_prefactor_per_second_at_400_C": 12.4, "notes_on_the_results": {"doubts": ["At its path's end the HCl has given its proton to another atom, so its desorption energy includes its forming again."]}}, "other_reactions": [{"equation": "MoCl₅ → MoCl₅*, with new covalent bonds", "notes_on_the_results": {"doubts": ["At 400 °C its product mostly falls back."]}}], "notes_on_the_results": {"doubts": ["One of the face's protons moved to, or well towards, another atom under the bound molecule. The binding includes that, and no barrier to it was searched for."]}}}, "inhibitor_on_the_clean_surfaces": {"W(110)": {"cell": "1.13 nm², 64 atoms before the gas, 3×3 k-points and 510 eV", "whole_molecule": {"held_by": "3 bonds between its C and the face's W and 3 bonds between its N and the face's W", "shortest_distances_Å": {"its C to the face's W": 2.15, "its N to the face's W": 2.14}, "its_most_stretched_bond": "C–N, by 11%", "bader_charge_of_the_bound_molecule_e": -1.34, "binding_energy_eV": {"r²SCAN+rVV10": -2.85, "rev-vdW-DF2": -2.49, "optB88-vdW": -2.32, "spread": "0.53 eV (19%)"}, "vibrations": "calculated", "desorption": {"log10_prefactor_per_second_at_400_C": 18.8, "log10_rate_constant_per_second": {"r²SCAN+rVV10": [-8.3, -2.2], "rev-vdW-DF2": [-4.8, 0.5, 3.8], "optB88-vdW": [1.7, 4.8]}}}, "fastest_reaction_by_r²SCAN+rVV10_at_400_C": {"equation": "imidazole → N₂C₃H₃* + H*, by N–H scission", "doubts": ["Some of these results are doubtful; see the notes after them."], "sort": "scission of its N–H bond", "lengths_at_its_top_Å": {"N–H, parting": 1.37}, "bader_charge_of_the_gas's_atoms_at_its_end_e": -1.77, "vibrations": "calculated and estimated", "log10_prefactor_per_second_at_400_C": 13.8, "notes_on_the_results": {"doubts": ["By r²SCAN+rVV10 at 400 °C its H could return within a second, so its rate holds only if that H is carried off.", "Its reaction energy is that of a lower form of the product, to which no way was calculated."]}}, "other_reactions": [{"equation": "imidazole → C₃H₃N₂* + H*, by C–H scission", "doubts": ["Some of these results are doubtful; see the notes after them."], "notes_on_the_results": {"doubts": ["Another proposed path, which might be lower, came to nothing in DFT.", "Its reaction energy is that of a lower form of the product, to which no way was calculated."]}}]}, "Si₃N₄": {"cell": "1.16 nm², 105 atoms before the gas, 1×1 k-points and 510 eV", "whole_molecule": {"held_by": "1 hydrogen bond between its H and the face's N and 3 hydrogen bonds between its N and the face's H", "shortest_distances_Å": {"its H to the face's N": 2.04, "its N to the face's H": 2.25}, "bader_charge_of_the_bound_molecule_e": -0.02, "binding_energy_eV": {"r²SCAN+rVV10": -0.96, "rev-vdW-DF2": -0.9, "optB88-vdW": -1.0, "HSE06-D3(BJ)": -1.03, "ωB97M-V": -0.96, "spread": "0.13 eV (14%)"}, "vibrations": "calculated", "desorption": {"log10_prefactor_per_second_at_400_C": 16.9, "log10_rate_constant_per_second": {"r²SCAN+rVV10": [9.0, 10.8, 11.9], "rev-vdW-DF2": [9.6, 11.2, 12.3], "optB88-vdW": [8.7, 10.5, 11.7], "HSE06-D3(BJ)": [8.3, 10.3, 11.5], "ωB97M-V": [9.1, 10.8, 11.9], "spread": [0.9, 0.8]}}}, "fastest_reaction_by_r²SCAN+rVV10_at_400_C": {"equation": "NH₂* + imidazole → N₂C₃H₃* + NH₃", "sort": "condensation of its N–H with the face's N–H group", "lengths_at_its_top_Å": {"N–H, parting": 2.47, "H–N, forming": 1.01, "Si–N, forming": 1.91}, "reaction_energy_with_the_by_product_in_the_gas_eV": {"r²SCAN+rVV10": -0.41, "rev-vdW-DF2": -0.39, "optB88-vdW": -0.47, "HSE06-D3(BJ)": -0.49, "ωB97M-V": -0.47, "spread": "0.10 eV (24%)"}, "desorption_barrier_of_the_by_product_eV": {"r²SCAN+rVV10": 0.19, "rev-vdW-DF2": 0.15, "optB88-vdW": 0.2, "HSE06-D3(BJ)": 0.17, "ωB97M-V": 0.19, "spread": "0.05 eV (26%)"}, "vibrations": "calculated and estimated", "log10_prefactor_per_second_at_400_C": 12.3}, "other_reactions": [{"equation": "imidazole → N₂C₃H₃* + H*, by N–H scission, opening one of the face's Si–N bonds", "doubts": ["Some of these results are doubtful; see the notes after them."], "notes_on_the_results": {"doubts": ["At 400 °C its product mostly falls back.", "Its reaction energy is that of a lower form of the product, to which no way was calculated."]}}]}}, "inhibitor_layers": {"W(110)": {"form": "a layer of C₃H₃N₂ from imidazole, held by C–W and N–W bonds (imidazole → C₃H₃N₂* + ½ H₂)", "molecules_in_the_cell": 9, "molecules_per_nm2": 6.1, "height_Å": 5.1, "bonds_to_the_face": {"C–W": {"for_each_molecule": 1.7, "mean_Å": 2.29}, "N–W": {"mean_Å": 2.24}}, "share_of_the_face_hidden_from_above": 0.98, "widest_opening_from_above_Å": 0.6, "widest_opening_with_one_missing_Å": 2.7, "energy_of_adding_the_first_eV": {"r²SCAN+rVV10": -2.39, "rev-vdW-DF2": -2.13, "optB88-vdW": -2.07, "spread": "0.32 eV (13%)"}}, "Si₃N₄": {"form": "a layer of C₃H₃N₂ and H from imidazole, held by N–Si bonds, in which each molecule has opened one of the face's own bonds (imidazole → C₃H₃N₂* + H*)", "doubts": ["Some of these results are doubtful; see the notes after them."], "molecules_in_the_cell": 2, "molecules_per_nm2": 1.7, "height_Å": 3.6, "bonds_to_the_face": {"N–Si": {"for_each_molecule": 1.0, "mean_Å": 1.77}}, "share_of_the_face_hidden_from_above": 0.4, "widest_opening_from_above_Å": 6.1, "widest_opening_with_one_missing_Å": 8.6, "face's_protons_left_in_the_cell": {"N–H": 17}, "energy_of_adding_the_first_eV": {"r²SCAN+rVV10": -1.41, "rev-vdW-DF2": -1.15, "optB88-vdW": -1.32, "HSE06-D3(BJ)": -1.42, "ωB97M-V": -1.43, "spread": "0.28 eV (20%)"}, "notes_on_the_results": {"doubts": ["By r²SCAN+rVV10 this form wouldn't be taken up in 100 s at 100 Pa and then stay for a second, between 100 and 300 °C, so the layer may not form.", "The layer that we call full hides 40% of the face, not counting the face's own groups, and has an opening 6.1 Å wide. One more molecule can be added, and only our criterion on its energy stops the layer there.", "Its first molecule's energy is -1.41 eV in r²SCAN+rVV10, where the separate calculation of its reactions on the clean face gave -0.79, at another site or in another pose or cell."]}}}, "precursor_on_a_full_layer": {"W(110)": {"cell": "1.48 nm², with 156 atoms in the slab and its layer, 2×2 k-points and a cutoff of 510 eV", "doubts": ["Some of these results are doubtful; see the notes after them."], "whole_molecule": {"held_by": "the charge that it has traded with the surface, with no bond or hydrogen bond, going by distances", "shortest_distances_Å": {"its Cl to an inhibitor's H": 2.4}, "height_of_its_Mo_above_the_undisturbed_layer's_highest_heavy_atom_Å": 2.8, "bader_charge_of_the_bound_molecule_e": -1.19, "binding_energy_eV": {"r²SCAN+rVV10": -3.52, "rev-vdW-DF2": -2.99, "optB88-vdW": -3.28, "spread": "0.53 eV (15%)"}, "vibrations": "estimated", "desorption": {"log10_prefactor_per_second_at_400_C": 16.8, "log10_rate_constant_per_second": {"r²SCAN+rVV10": [-15.7, -8.4, -3.8], "rev-vdW-DF2": [-10.5, -4.4, -0.6], "optB88-vdW": [-13.4, -6.6, -2.4], "spread": [5.2, 4.0]}}}, "note_on_the_rates": "They take the molecule to wait as the bound ion, whose coverage isn't known. An empty site's rate, which is an upper limit, has a log10 of 4.1 at 400 °C in r²SCAN+rVV10.", "other_reactions": [{"equation": "MoCl₅ → MoCl₄* + Cl*", "doubts": ["Some of these results are doubtful; see the notes after them."], "r²SCAN+rVV10": {"reaction_energy_eV": -2.67}, "notes_on_the_results": {"doubts": ["At 400 °C its product mostly falls back.", "The search moved inhibitors by up to 1.7 Å across the face, and the energies include that. No barrier to those moves was calculated, so the layer may block more than this shows.", "Other bonds changed too, or an inhibitor was pushed up, and the energies include that."]}}], "notes_on_the_results": {"doubts": ["The bound precursor is partly or wholly an ion, with no bond to the face or the layer. Such ions repel, so this binding holds only for about one to a cell, and doesn't show that they would fill the sites. No hybrid checked that transfer of charge, which semilocal functionals tend to overstate.", "The search took the layer to a lower form. Relaxed alone in r²SCAN+rVV10, it lies 0.11 eV lower for the bound precursor, and that energy counts from it. No barrier to the layer's change was calculated."]}}, "Si₃N₄": "It wasn't calculated, since this layer isn't shown to stay at any of these temperatures, by any of the methods."}, "precursor_on_a_layer_with_one_molecule_missing": {"W(110)": {"cell": "1.48 nm², with 148 atoms in the slab and its layer, 2×2 k-points and a cutoff of 510 eV", "doubts": ["Some of these results are doubtful; see the notes after them."], "not_searched": ["No further reaction was searched, since in the learned potential the precursor reacts freely with the face itself."], "whole_molecule": {"held_by": "the charge that it has traded with the surface, with hydrogen bonding of its Cl to an inhibitor's H", "shortest_distances_Å": {"its Cl to an inhibitor's H": 2.22}, "height_of_its_Mo_above_the_undisturbed_layer's_highest_heavy_atom_Å": 1.7, "bader_charge_of_the_bound_molecule_e": -1.54, "binding_energy_eV": {"r²SCAN+rVV10": -4.12, "rev-vdW-DF2": -3.34, "optB88-vdW": -3.61, "spread": "0.78 eV (19%)"}, "vibrations": "estimated", "desorption": {"log10_prefactor_per_second_at_400_C": 16.8, "log10_rate_constant_per_second": {"r²SCAN+rVV10": [-21.5, -12.9, -7.5], "rev-vdW-DF2": [-13.9, -7.1, -2.7], "optB88-vdW": [-16.6, -9.1, -4.4], "spread": [7.6, 5.8, 4.8]}}}, "fastest_reaction_by_r²SCAN+rVV10_at_400_C": {"equation": "MoCl₅ → MoCl₄* + Cl*", "doubts": ["Some of these results are doubtful; see the notes after them."], "sort": "scission of its Mo–Cl bond", "reaction_energy_eV": {"r²SCAN+rVV10": -3.62, "rev-vdW-DF2": -3.05, "optB88-vdW": -3.04, "spread": "0.58 eV (16%)"}, "vibrations": "from the clean face and estimated", "notes_on_the_results": {"doubts": ["No barrier was found on the path to its product. By r²SCAN+rVV10 at 400 °C its product mostly falls back, so its rate rests on the assumed further step, and would be higher if that is quicker, as when its parts move apart on the metal or one of them desorbs.", "That nothing hinders its way from the gas is the learned potential's finding alone.", "The search moved inhibitors by up to 1.5 Å across the face, and the energies include that. No barrier to those moves was calculated, so the layer may block more than this shows."]}}, "note_on_the_rates": "They take the molecule to wait as the bound ion, whose coverage isn't known. An empty site's rate, which is an upper limit, has a log10 of 4.1 at 400 °C in r²SCAN+rVV10.", "notes_on_the_results": {"doubts": ["The bound precursor is partly or wholly an ion, with no bond to the face or the layer. Such ions repel, so this binding holds only for about one to a cell, and doesn't show that they would fill the sites. No hybrid checked that transfer of charge, which semilocal functionals tend to overstate.", "The search moved inhibitors by up to 1.6 Å across the face, and the energies include that. No barrier to those moves was calculated, so the layer may block more than this shows."]}}, "Si₃N₄": "It wasn't calculated, since this layer isn't shown to stay at any of these temperatures, by any of the methods."}, "comparison": {"about": "These are calculated steps on ideal slabs, and no forecast of whether or where a film grows, even where the methods agree. A rule that we built on such steps called 22 of 50 published cases of selective deposition rightly (44%), where always saying “no selectivity” gets 25. What follows comes from the same states as the rates above. The precursor's uptake is how often an empty site gains it for at least a second. Where the bound molecule stays that long, every collision is assumed to count, less any that a calculated saddle before that state turns back. Otherwise it's the collisions times the chance of its likeliest reaction that leaves its central atom there. It has a range where a product can fall back or carry that atom off, or where the whole molecule, if it ignored its neighbours, would fill most sites but leaves within a second, as the further step that uses that state up takes a second or no time. Where r²SCAN+rVV10 has a by-product leave within that second, its calculated exit is the further step, and gives no range. By our own criterion the inhibitor stays where a lone molecule takes the layer's form within 100 s at 100 Pa, and then can't return to the gas within a second. A form that loses an H to a metal, or an acidic one to a bare metallic nitride's N or a metal's adsorbed O (whose hop to the metal is assumed), stays instead unless it's over 0.2 eV uphill in free energy, with that H adsorbed or gone as H₂ at 0.1 Pa, and always where we lack the H's energy. The layer is then taken to be complete, unless heat removes one of its molecules, or takes one over the top of a scission on a metal (other than a β hydrogen's), within a second, which may only thin it, and the precursor then has no rate. Nor has it where a form that wouldn't last crosses such a top, or loses one of two fragments other than H, sooner than it returns to the gas. Otherwise, where no form stays the surface is taken to be clean, though a few molecules may still break there, and where only another form does, whose layer wasn't calculated, the precursor has no rate. A layer is full by our own cut-off on what a further molecule gains, and a missing molecule's site is as it was before the inhibitor came. Further bonds, cross-links and reactions of a molecule's leftover ligands are left out, and only a few sorts of loss were searched. A form that has given off a by-product is assumed not to return, though on a hydroxylated oxide it might, by taking a neighbouring OH's proton.", "the_inhibitor's_fate": {"W(110)": {"note": "These leave out its decomposition, which has no calculated rate.", "r²SCAN+rVV10": ["stays unless it decomposes", "stays but may not fill its layer", "stays but may not fill its layer"], "rev-vdW-DF2": ["stays unless it decomposes", "stays but may not fill its layer", "stays but may not fill its layer"], "optB88-vdW": ["stays unless it decomposes", "stays unless it decomposes", "stays but may not fill its layer"]}, "Si₃N₄": {"r²SCAN+rVV10": ["has no known fate (its layer's energies and a lone molecule's disagree)", "doesn't stay", "doesn't stay"], "rev-vdW-DF2": ["doesn't stay by the paths that were found", "doesn't stay", "doesn't stay"], "optB88-vdW": ["doesn't stay by the paths that were found", "doesn't stay", "doesn't stay"], "HSE06-D3(BJ)": ["has no known fate (its layer's energies and a lone molecule's disagree)", "doesn't stay", "doesn't stay"], "ωB97M-V": ["has no known fate (its layer's energies and a lone molecule's disagree)", "doesn't stay", "doesn't stay"]}}, "log10_of_the_precursor's_uptake_on_W(110)_over_that_on_Si₃N₄": {"without the inhibitor": {"r²SCAN+rVV10": [0.0, 0.1, 0.5], "rev-vdW-DF2": [0.0, 0.5, "0.4 to 1.4"], "optB88-vdW": [0.0, 0.0]}}, "at_400_C": {"the inhibitor": "By r²SCAN+rVV10, on W(110) the inhibitor stays but may not fill its layer, and on Si₃N₄ it doesn't stay. On W(110) the full layer's free energy is up to 0.4 eV a cell above that of 8 of its 9 molecules, with its by-product at 0.1 Pa, so it may not fill. On W(110) no rate is given for the layer's loss by heat or H₂.", "without the inhibitor": "By r²SCAN+rVV10, on W(110) the precursor binds by 6.8 eV and stays, and is assumed to be taken up at every collision, which is an upper limit, as any barrier on its way in is left out. On Si₃N₄ the precursor is taken up by reacting (N–H* + MoCl₅ → N–MoCl₄* + HCl), at about 10^4 s⁻¹. On Si₃N₄ that uptake is an empty site's, but most sites hold the whole molecule, and so react at about 10^2 s⁻¹. Its calculated uptake is within tenfold on the two by all 3 methods. It's over 1 s⁻¹ on both by all 3 methods."}}, "run_times": {"about": "Measured hours of all the calculations that this pair draws on, most of which other records share. A card is a GPU.", "programs": ["dft", "dft", "PET-MAD-S 1.6.0", "simple-dftd3 1.7"], "r²SCAN+rVV10": {"core_hours": 925.89}, "rev-vdW-DF2": {"core_hours": 115.61}, "optB88-vdW": {"core_hours": 126.56}, "HSE06-D3(BJ)": {"core_hours": 31.42, "card_hours": 0.07}, "ωB97M-V": {"core_hours": 67.47, "card_hours": 0.01}, "searches, and other runs": {"core_hours": 333.54, "card_hours": 0.21}}}